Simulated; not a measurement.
{"material": "A free film of tetragonal (P4₂/nmc) ZrO2 with (110) faces, 6 layers of cations thick, at its crystal's own lattice, with 2 × (O replaced by NH) on each face of the cell", "series": ["A free film of tetragonal (P4₂/nmc) ZrO2 with (110) faces, 6 layers of cations thick, at its crystal's own lattice, with both faces ended alike. What changes is the ending.", "A free film of a compound in the phase tetragonal (P4₂/nmc) with (110) faces, 6 layers of cations thick, at its crystal's own lattice, with 2 × (O replaced by NH) on each face of the cell. What changes is the compound.", "A free film of ZrO2 with faces that come from the fluorite cube's {100}, 6 layers of cations thick, at its crystal's own lattice, with 2 × (O replaced by NH) on each face of the cell. What changes is the phase and its face.", "A free film of tetragonal (P4₂/nmc) ZrO2 with (110) faces, 6 layers of cations thick, at its crystal's own lattice, with n × (O replaced by NH) on each face of the cell. What changes is the number n."], "method": "Plane-wave PAW DFT in VASP 6.6.1, with static nuclei and a 600 eV cutoff, on a neutral periodic film of Zr12O20N4H4 with 14 Å of vacuum and a dipole correction. It was cut from the crystal's r²SCAN+rVV10 structure (indexed on a cell of 3.595, 3.595 and 5.204 Å at 90.0°, 90.0° and 90.0°), with a face of 5.084 × 5.204 Å at 90.0°. Energies are on a 2×2 k-mesh that is shifted off Γ. Levels are on a 2×2 one with Γ, which can miss a band's edge, and so are HSE06's energies, as differences from r²SCAN+rVV10's. One-shot HSE06 is HSE06's energy and levels on r²SCAN+rVV10's orbitals, without self-consistency. There is no vibrational energy, substrate or electrode. The learned potential PET-MAD, with an electrostatic term of ours, relaxed 540 arrangements of a face on 1 cut of the crystal, with the inside held, and then 46 whole films. It also relaxed 12 starts made from the forms that like films take at another thickness or strain, in a smaller cell or in a like compound. With steps from PET-MAD, r²SCAN+rVV10 relaxed 4 structures, and this is the lowest that keeps the phase. The others ended +0.03, -0.65 and -1.10 eV from it. No larger cell was searched, and no other phase unless this film or a like one fell into it. Every atom was free, with no symmetry. The other functionals' values are single points on that structure and on its crystal's. By our own marks, a film keeps its phase if at most a twentieth of its middle layers' bonds break, as few are new, and as vectors they lie within 0.3 Å of the crystal's on average, and keep 40% of the differences between their lengths. A bond that moves by over 1.2 Å counts as broken.", "known_errors": ["We have no measured energy for this sort of ending.", "The crystals' ionisation energies in HSE06, one-shot or self-consistent, against 9 from photoemission on oxides and GaN: 7% off on average (our mark is 10%), and 3 are too large in size; the changes between them are 71% off (mark 50%), and 24 of 27 go the right way. This missed our marks.", "A search with twice the effort, from another seed, found a lower form, by over 0.02 J/m², in 3 of 34 films with an ending or moved ions that keep their phase. The largest gain was 0.09 J/m², or 8% of their mean surface energy.", "The records give the forms so found, but a film with no such start may have missed as much.", "With hydrogen on the faces, the levels depend on which of several nearly tied arrangements is lowest. In 33 of our first 94 watered films with several forms, those within 0.1 eV of each other differed by over 0.5 eV in the vacuum's step, and by up to 1.9 eV, or 30% of an ionisation energy.", "In PBEsol, Quantum ESPRESSO's energies for each area differ from VASP's by 1.1% on average, in 82 of our bare films.", "On average over the 319 of our bare ZrO2 films that had both, one-shot HSE06 differs from self-consistent HSE06 by 0.2% in the energy for each area, +0.05 eV (+0.6%) in the ionisation energy and +0.12 eV (+2.4%) in the gap."], "doubts": ["Some of these results are doubtful; see the notes after them."], "thickness_at_the_crystal's_density_nm": 1.53, "r²SCAN+rVV10_phase": "Of the 48 bonds that its middle has as cut, it has broken 2, and it has made 0 new. As vectors they lie 0.15 Å from the crystal's, and have 102% of the differences between their lengths. The coordination there is 6.5. So it keeps its phase. It is only metastable, as another film that was found lies 1.10 eV a cell (91 meV per cation) lower in r²SCAN+rVV10, at the same lattice. Of the 48 bonds that that one's middle has as cut, it has broken 6, and it has made 0 new. As vectors they lie 0.65 Å from the crystal's, and have 34% of the differences between their lengths. The coordination there is 6.6. So it has left its phase, as it was cut. Of the compound's crystals that we calculated, each turned and strained to fit, the nearest to its middle is monoclinic (P2₁/c), with the atoms a root-mean-square 0.21 Å off, and the next is non-polar orthorhombic (Pbcn), at 0.28 Å. That is no close fit.", "energies": {"about": "The film's energy over that of its crystal and the gases, for the area of its two faces, so it's their mean. The cell takes up 4 NH3 and gives off 4 H2O, as free molecules at 0 K.", "surface_energy_J_per_m2": {"r²SCAN+rVV10": 3.241, "r²SCAN": 3.027, "PBEsol": 2.794, "LDA": 3.079, "one-shot HSE06": 2.786, "HSE06": 2.788, "spread_as_percent_of_the_main_value": 14}, "the_compound's_usual_phase": "monoclinic (P2₁/c)", "the_film's_energy_over_that_phase's_crystal_and_the_gases_meV_per_cation": {"r²SCAN+rVV10": 952.8, "r²SCAN": 912.8, "PBEsol": 847.6, "LDA": 902.2, "one-shot HSE06": 863.2, "HSE06": 862.6}, "its_own_crystal's_part_of_that_meV_per_cation": {"r²SCAN+rVV10": 60.9, "r²SCAN": 79.8, "PBEsol": 78.7, "LDA": 54.7, "one-shot HSE06": 96.6, "HSE06": 95.3}, "coverage": "7.56 × (O replaced by NH) per nm²", "energy_of_the_change_from_the_bare_film_eV": {"for": "each (O replaced by NH)", "r²SCAN+rVV10": 0.911, "r²SCAN": 0.952, "PBEsol": 0.8, "LDA": 0.766, "one-shot HSE06": 0.826, "HSE06": 0.829, "methods_agree_on_the_sign": "yes"}}, "r²SCAN+rVV10_stress": {"about": "The film's stress beyond its crystal's, as the mean of its two faces. It's positive where a face would shrink, and x is along the cell's first axis.", "surface_stress_N_per_m": {"xx": -0.48, "yy": 1.67, "xy": 0.04}}, "levels_eV": {"the_top's_vacuum_over_the_bottom's": {"r²SCAN+rVV10": 0.01, "r²SCAN": 0.01, "PBEsol": 0.01, "LDA": 0.01, "HSE06": 0.01}, "about_the_edges": "Against the vacuum beside each face. The film's own edges are its last filled and first empty levels, wherever in the film they lie. The crystal's edges are those of the bulk, placed by the mean potential at the middle layers' cations, so they leave out surface states and confinement.", "the_film's_own_edges": {"r²SCAN+rVV10": {"top": {"ionisation_energy": 5.67, "electron_affinity": 2.42}, "bottom": {"ionisation_energy": 5.67, "electron_affinity": 2.41}, "gap": 3.25}, "one-shot HSE06": {"top": {"ionisation_energy": 6.25, "electron_affinity": 2.0}, "bottom": {"ionisation_energy": 6.24, "electron_affinity": 2.0}, "gap": 4.25}, "HSE06": {"top": {"ionisation_energy": 6.18, "electron_affinity": 2.02}, "bottom": {"ionisation_energy": 6.17, "electron_affinity": 2.01}, "gap": 4.16}}, "the_crystal's_edges": {"r²SCAN+rVV10": {"top": {"ionisation_energy": 6.19, "electron_affinity": 1.61}, "bottom": {"ionisation_energy": 6.19, "electron_affinity": 1.61}, "gap": 4.58}, "one-shot HSE06": {"top": {"ionisation_energy": 6.91, "electron_affinity": 1.12}, "bottom": {"ionisation_energy": 6.91, "electron_affinity": 1.12}, "gap": 5.79}, "HSE06": {"top": {"ionisation_energy": 6.84, "electron_affinity": 1.14}, "bottom": {"ionisation_energy": 6.83, "electron_affinity": 1.13}, "gap": 5.7}}, "change_in_the_crystal's_ionisation_energy_from_the_bare_film_as_the_faces'_mean": {"r²SCAN+rVV10": -1.9, "one-shot HSE06": -1.91, "HSE06": -2.01, "methods_agree_on_the_sign": "yes"}}, "r²SCAN+rVV10_structure": {"about": "Coordinations are Hoppe's effective ones, with their weighted bond lengths. An anion's charge is Bader's, with its hydrogens'. A face's anions are those down to 1.2 Å under its outer layer of cations.", "space_group_within_0.05_A": "P2_1", "its_cut_leaves_two_like_faces": true, "the_crystal": {"coordination": 6.7, "bond_A": 2.156, "bader_charge_e": 2.69, "anions": ["8 O on 4 cations at 2.23 Å, -1.34 e"]}, "layers_of_cations_from_the_top": {"coordination": [5.0, 6.7, 6.5, 6.5, 6.7, 5.0], "bond_A": [2.104, 2.165, 2.151, 2.151, 2.166, 2.104], "bader_charge_e": [2.53, 2.66, 2.68, 2.68, 2.66, 2.53]}, "spacings_between_them_A": [2.43, 2.575, 2.548, 2.576, 2.43], "their_changes_from_the_crystal's_percent": [-4.4, 1.3, 0.2, 1.3, -4.4], "each_face's_anions_and_any_foreign_ones_inside": {"top": ["1 N on 4 cations at 2.17 Å, -1.66 e", "1 NH2 on 2 cations at 2.40 Å, -0.68 e", "1 O on 2 cations at 2.04 Å, -1.30 e", "1 O on 4 cations at 2.25 Å, -1.35 e"], "bottom": ["1 N on 4 cations at 2.17 Å, -1.66 e", "1 NH2 on 2 cations at 2.40 Å, -0.68 e", "1 O on 2 cations at 2.04 Å, -1.30 e", "1 O on 4 cations at 2.25 Å, -1.36 e"]}, "cell_A": [[5.084, 0.0, 0.0], [0.0, 5.204, 0.0], [0.0, 0.0, 31.0]], "fractional_positions": {"H": "0.3174 0.1514 0.7736; 0.0976 0.3614 0.7611; 0.5981 0.6393 0.2387; 0.8181 0.8495 0.2264", "N": "0.2275 0.2338 0.7476; 0.2577 0.7364 0.6736; 0.7573 0.2638 0.3264; 0.7277 0.7667 0.2523", "O": "0.7603 0.7023 0.7393; 0.7413 0.2010 0.6737; 0.2495 0.2366 0.6610; 0.7496 0.7048 0.6559; 0.7338 0.2912 0.5869; 0.2398 0.6957 0.5853; 0.2401 0.1895 0.5807; 0.7198 0.8017 0.5761; 0.2330 0.3087 0.5020; 0.7329 0.2025 0.5007; 0.2329 0.7978 0.4992; 0.7331 0.6917 0.4979; 0.2198 0.1985 0.4239; 0.7398 0.8106 0.4192; 0.7398 0.3045 0.4146; 0.2335 0.7090 0.4130; 0.2494 0.2953 0.3440; 0.7498 0.7634 0.3389; 0.2418 0.7988 0.3263; 0.2598 0.2976 0.2606", "Zr": "0.9830 0.9444 0.7037; 0.5108 0.4866 0.7013; 0.0197 0.4672 0.6245; 0.4804 0.9699 0.6238; 0.5022 0.4944 0.5421; 0.9847 0.9991 0.5400; 0.4846 0.0012 0.4599; 0.0021 0.5058 0.4578; 0.9804 0.0302 0.3762; 0.5195 0.5331 0.3754; 0.0106 0.5135 0.2986; 0.4827 0.0559 0.2962"}}, "notes_on_the_results": {"doubts": ["Any faces with which it leaves its phase are passed over, so its faces needn't be those that it has at other thicknesses.", "The bare film that its change counts from is only metastable, 0.54 J/m² over one that has left the phase, in r²SCAN+rVV10.", "No barrier towards the lower film was calculated, so this one may only rest on a shoulder on the way there."]}, "run_times": ["a crystal's r²SCAN+rVV10 relaxation in VASP, with steps from PET-MAD, 10 runs (12 to 24 atoms): 274 to 1,537 s each on 16 vCPUs (AMD EPYC, Intel Xeon).", "a search of the faces with the learned potential PET-MAD, 5 runs (36 to 40 atoms): 176 to 454 s each on 16 vCPUs (AMD EPYC, Intel Xeon).", "a film's r²SCAN+rVV10 relaxation in VASP, with steps from PET-MAD, 9 runs (36 to 40 atoms): 413 to 2,260 s each on 16 vCPUs (AMD EPYC, Intel Xeon).", "relaxations with the learned potential PET-MAD, 7 runs (36 to 40 atoms): 46 to 86 s each on 8 vCPUs (AMD EPYC, Intel Xeon).", "a film's single points in VASP, in r²SCAN+rVV10, r²SCAN, PBEsol and the LDA, with Bader's charges by critic2, 2 runs (36 to 40 atoms): 605 to 662 s each on 16 vCPUs (AMD EPYC).", "a film's one-shot HSE06 single point in VASP, after one in r²SCAN+rVV10, 2 runs (36 to 40 atoms): 319 to 658 s each on 16 vCPUs (AMD EPYC).", "a film's HSE06 single point in VASP, after one in r²SCAN+rVV10, 2 runs (36 to 40 atoms): 1,778 to 2,732 s each on 32 vCPUs (AMD EPYC, Intel Xeon).", "a crystal's single points in VASP, in r²SCAN+rVV10, r²SCAN, PBEsol and the LDA, with Bader's charges by critic2 (12 atoms): 221 s on 8 vCPUs (AMD EPYC).", "a crystal's one-shot HSE06 single point in VASP, after one in r²SCAN+rVV10, 3 runs (12 atoms): 158 to 197 s each on 8 vCPUs (AMD EPYC).", "a crystal's HSE06 single point in VASP, after one in r²SCAN+rVV10 (12 atoms): 736 s on 16 vCPUs (AMD EPYC).", "a crystal's single points in VASP, in r²SCAN+rVV10, r²SCAN, PBEsol and the LDA, with Bader's charges by critic2, 2 runs (12 atoms): 155 to 179 s each on 16 vCPUs (AMD EPYC).", "a crystal's HSE06 single point in VASP, after one in r²SCAN+rVV10, 2 runs (12 atoms): 952 to 1,148 s each on 32 vCPUs (AMD EPYC).", "a crystal's r²SCAN+rVV10 relaxation in VASP, with steps from PET-MAD, 2 runs (12 atoms): 330 to 446 s each on 8 vCPUs (Intel Xeon).", "a molecule's r²SCAN+rVV10 relaxation in VASP, and its single points in the other functionals, 2 runs (3 to 4 atoms): 344 to 457 s each on 16 vCPUs (AMD EPYC, Intel Xeon)."]}